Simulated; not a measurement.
{"formula": "BaCaLa2Rh", "space_group": "P4/mmm", "property": "relaxed structure and formation energy", "method": {"name": "r²SCAN", "program": "dft", "known_error": "On alloys and other crystals with few anions or none in our tests, it missed measured formation enthalpies by 0.05 eV per atom and volumes by 1.5% on average. Its competing phases and elements may have used any of our builds. Put on one zero, their energies agreed within 0.13 meV per atom in nine of ten, but about one magnetic run in fifty ended in another state."}, "notes": ["A learned potential took the relaxation's first steps, and DFT finished it. No distortion of lower symmetry was looked for, except any that an order of spins or orbitals brings, so the crystal may be unstable against one.", "The hull is built from a list of measured and predicted phases of these elements, in the same method. Most of those were relaxed by a learned potential and then loosely by DFT, which in a few left the potential's cell as it was.", "In our tests the cohesive energies of 22 transition metals missed by 0.4 eV per atom on average, and a compound carries its elements' errors in proportion.", "The states at the Fermi level are averaged over about 0.1 eV.", "Our list of phases has no other structure of this formula, so none was compared."], "values": {"formation_energy_eV_per_atom": -0.309, "energy_above_hull_meV_per_atom": 61, "cohesive_energy_eV_per_atom": 3.79, "band_gap_eV": 0.0, "states_at_fermi_level_per_eV_per_atom": 0.87, "unenhanced_sommerfeld_coefficient_mJ_per_K2_per_mol_of_atoms": 2.06, "density_g_per_cm3": 4.8, "volume_Å3_per_atom": 38.61, "magnetic_order": "none", "dimensions_of_bonding": 3, "is_polar": false, "nearest_neighbours_Å": {"La–Rh": 2.82, "Ca–Rh": 3.04, "Ba–Ca": 3.98}, "neighbours": {"Ba": "4 Ca at 3.98 Å and 8 La at 4.14 Å [cuboctahedron]", "Ca": "2 Rh at 3.04 Å (180° apart) and 4 Ba at 3.98 Å", "La": "2 Rh at 2.82 Å (180° apart), 4 La at 3.98 Å, 4 Ba at 4.14 Å and 4 Ca at 4.14 Å", "Rh": "4 La at 2.82 Å and 2 Ca at 3.04 Å"}, "lowest_mixture_of_other_formulas": [{"formula": "La7Rh3", "space_group": "P6_3mc", "share_of_atoms": 0.333, "formation_energy_eV_per_atom": -0.572, "structure_is_from": "the Materials Project"}, {"formula": "La5Rh3", "space_group": "P-1", "share_of_atoms": 0.267, "formation_energy_eV_per_atom": -0.67, "structure_is_from": "Alexandria"}, {"formula": "Ba", "share_of_atoms": 0.2}, {"formula": "Ca", "share_of_atoms": 0.2}], "energy_above_that_mixture_meV_per_atom": 61}, "structure": {"cell": {"a": 5.636, "c": 6.078}, "sites": [["Ba", "1a", 0, 0, 0], ["Ca", "1c", 0.5, 0.5, 0], ["La", "2e", 0, 0.5, 0.5], ["Rh", "1d", 0.5, 0.5, 0.5]], "relaxed_in": "r²SCAN", "before_relaxation": {"source": "a calculated one from the Alexandria database", "space_group": "P4/mmm", "cell": {"a": 5.657, "c": 6.045}, "sites": [["Ba", "1a", 0, 0, 0], ["Ca", "1c", 0.5, 0.5, 0], ["La", "2e", 0, 0.5, 0.5], ["Rh", "1d", 0.5, 0.5, 0.5]]}}, "notes_on_the_results": {"notes": ["The formation energy is relative to bcc Ba, fcc Ca, double hcp La and fcc Rh.", "No lower state came from starting with parallel or opposed spins."]}, "run_times": {"relaxation_and_ground_state": ["The learned potential PET-MAD, first guess at the structure, which DFT may not use (5 atoms): 11 s on 4 vCPUs (Intel Xeon).", "r²SCAN single point, 10 runs: from 5 s (5 atoms, 200 k-points, light settings) to 21 s (10 atoms, 100 k-points, spin-polarised, light settings) on 4 vCPUs (AMD EPYC), summing to 1.7 min.", "r²SCAN single point (10 atoms, 5×5×5 k-mesh, spin-polarised, light settings): 12 s on 16 vCPUs (AMD EPYC).", "r²SCAN relaxation (5 atoms, 192 k-points, 5 steps): 11 s on 4 vCPUs (AMD EPYC).", "r²SCAN relaxation (5 atoms, 490 k-points, 5 steps): 9 s on 16 vCPUs (AMD EPYC).", "r²SCAN single point with band energies (5 atoms, 250 k-points, bands at 125 k-points): 20 s on 4 vCPUs (AMD EPYC).", "Together these used 15 vCPU-minutes."]}}